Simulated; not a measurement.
{"series": "Responses to fields and strains: Al0.67Sc0.33N with n Lu on cation sites, in a cell of 48 formula units, stress-free", "what_changes": "the number n", "about": "These values are gathered from the members' own records, and the series may have further members that aren't given here. A pair of members is compared in the methods that have both. The methods disagree on it if two put it in opposite orders, each by more than any stated margin, and it's otherwise too close to tell if one is within that margin. Signs are counted likewise. A percentage is null where the mean size is within the margin. Agreement between methods doesn't show that they're right.", "quantities": [{"quantity": "the wurtzite phase's static permittivity along c", "methods_and_checks": ["DFT, for one domain at 0 K, from structures that the learned potential PET-MAD proposed. Each functional has its own relaxations. Against measurements, the static permittivity of stress-free cells in r²SCAN+rVV10 had errors of −35 to +15% (9 values) in AlN and its alloys."], "members": [{"member": "n = 0 (Al32Sc16N48)", "r²SCAN+rVV10": 12.93, "r²SCAN": 12.89, "PBEsol": 13.91, "LDA": 13.76, "HSE06": 12.78}, {"member": "n = 1 (Al31Sc16LuN48)", "r²SCAN+rVV10": 13.04, "r²SCAN": 13.0, "PBEsol": 14.05, "LDA": 13.91, "HSE06": 12.87}, {"member": "n = 2 (Al30Sc16Lu2N48)", "r²SCAN+rVV10": 13.41, "r²SCAN": 13.35, "PBEsol": 14.49, "LDA": 14.37, "HSE06": 13.25}, {"member": "n = 4 (Al28Sc16Lu4N48)", "r²SCAN+rVV10": 13.67, "r²SCAN": 13.63, "PBEsol": 14.79, "LDA": 14.68, "HSE06": 13.5}, {"member": "n = 6 (Al26Sc16Lu6N48)", "r²SCAN+rVV10": 14.87, "r²SCAN": 14.71, "PBEsol": 16.21, "LDA": 16.28, "HSE06": 14.64}, {"member": "n = 8 (Al24Sc16Lu8N48)", "r²SCAN+rVV10": 15.43, "r²SCAN": 15.21, "PBEsol": 17.15, "LDA": 17.6, "HSE06": 15.18}], "agreement": {"margin": 0.05, "all methods": {"on_each_member's_sign": {"agree": 6, "disagree": 0}, "on_each_pair's_order": {"agree": 15, "disagree": 0}}, "r²SCAN against r²SCAN+rVV10": {"on_each_member's_sign": {"agree": 6, "disagree": 0}, "on_each_pair's_order": {"agree": 15, "disagree": 0}, "mean_difference": -0.0933, "mean_absolute_difference_as_percent_of_the_mean_size": 0.7, "mean_absolute_difference_in_changes_between_members_as_percent_of_their_mean_size": 7.0}, "PBEsol against r²SCAN+rVV10": {"on_each_member's_sign": {"agree": 6, "disagree": 0}, "on_each_pair's_order": {"agree": 15, "disagree": 0}, "mean_difference": 1.21, "mean_absolute_difference_as_percent_of_the_mean_size": 8.7, "mean_absolute_difference_in_changes_between_members_as_percent_of_their_mean_size": 25.9}, "LDA against r²SCAN+rVV10": {"on_each_member's_sign": {"agree": 6, "disagree": 0}, "on_each_pair's_order": {"agree": 15, "disagree": 0}, "mean_difference": 1.21, "mean_absolute_difference_as_percent_of_the_mean_size": 8.7, "mean_absolute_difference_in_changes_between_members_as_percent_of_their_mean_size": 45.9}, "HSE06 against r²SCAN+rVV10": {"on_each_member's_sign": {"agree": 6, "disagree": 0}, "on_each_pair's_order": {"agree": 15, "disagree": 0}, "mean_difference": -0.188, "mean_absolute_difference_as_percent_of_the_mean_size": 1.4, "mean_absolute_difference_in_changes_between_members_as_percent_of_their_mean_size": 3.9}}}, {"quantity": "the wurtzite phase's e33, in C/m²", "methods_and_checks": ["DFT, for one domain at 0 K, from structures that the learned potential PET-MAD proposed. Each functional has its own relaxations. Against measurements, the constants e of stress-free cells in r²SCAN+rVV10 had errors of −13 to +24% (14 values) in AlN and its alloys."], "members": [{"member": "n = 0 (Al32Sc16N48)", "r²SCAN+rVV10": 2.52, "r²SCAN": 2.41, "PBEsol": 2.69, "LDA": 2.85, "HSE06": 2.53}, {"member": "n = 1 (Al31Sc16LuN48)", "r²SCAN+rVV10": 2.56, "r²SCAN": 2.45, "PBEsol": 2.73, "LDA": 2.9, "HSE06": 2.56}, {"member": "n = 2 (Al30Sc16Lu2N48)", "r²SCAN+rVV10": 2.64, "r²SCAN": 2.51, "PBEsol": 2.83, "LDA": 3.01, "HSE06": 2.64}, {"member": "n = 4 (Al28Sc16Lu4N48)", "r²SCAN+rVV10": 2.66, "r²SCAN": 2.54, "PBEsol": 2.86, "LDA": 3.04, "HSE06": 2.65}, {"member": "n = 6 (Al26Sc16Lu6N48)", "r²SCAN+rVV10": 2.98, "r²SCAN": 2.84, "PBEsol": 3.22, "LDA": 3.45, "HSE06": 2.95}, {"member": "n = 8 (Al24Sc16Lu8N48)", "r²SCAN+rVV10": 3.15, "r²SCAN": 2.99, "PBEsol": 3.48, "LDA": 3.78, "HSE06": 3.1}], "agreement": {"margin": 0.015, "all methods": {"on_each_member's_sign": {"agree": 6, "disagree": 0}, "on_each_pair's_order": {"agree": 14, "disagree": 0, "too_close_to_tell": 1}}, "r²SCAN against r²SCAN+rVV10": {"on_each_member's_sign": {"agree": 6, "disagree": 0}, "on_each_pair's_order": {"agree": 15, "disagree": 0}, "mean_difference": -0.128, "mean_absolute_difference_as_percent_of_the_mean_size": 4.7, "mean_absolute_difference_in_changes_between_members_as_percent_of_their_mean_size": 7.9}, "PBEsol against r²SCAN+rVV10": {"on_each_member's_sign": {"agree": 6, "disagree": 0}, "on_each_pair's_order": {"agree": 15, "disagree": 0}, "mean_difference": 0.217, "mean_absolute_difference_as_percent_of_the_mean_size": 7.9, "mean_absolute_difference_in_changes_between_members_as_percent_of_their_mean_size": 23.0}, "LDA against r²SCAN+rVV10": {"on_each_member's_sign": {"agree": 6, "disagree": 0}, "on_each_pair's_order": {"agree": 15, "disagree": 0}, "mean_difference": 0.42, "mean_absolute_difference_as_percent_of_the_mean_size": 15.3, "mean_absolute_difference_in_changes_between_members_as_percent_of_their_mean_size": 42.9}, "HSE06 against r²SCAN+rVV10": {"on_each_member's_sign": {"agree": 6, "disagree": 0}, "on_each_pair's_order": {"agree": 14, "disagree": 0, "too_close_to_tell": 1}, "mean_difference": -0.0133, "mean_absolute_difference_as_percent_of_the_mean_size": 0.6, "mean_absolute_difference_in_changes_between_members_as_percent_of_their_mean_size": 9.0}}}, {"quantity": "the wurtzite phase's d33 with its plane clamped, in pm/V", "methods_and_checks": ["DFT, for one domain at 0 K, from structures that the learned potential PET-MAD proposed. Each functional has its own relaxations. Against measurements, the constants d of stress-free cells in r²SCAN+rVV10 had errors of −22 to +28% (9 values) in AlN and its alloys."], "members": [{"member": "n = 0 (Al32Sc16N48)", "r²SCAN+rVV10": 12.06, "r²SCAN": 11.32, "PBEsol": 14.52, "LDA": 15.29, "HSE06": 12.17}, {"member": "n = 1 (Al31Sc16LuN48)", "r²SCAN+rVV10": 12.62, "r²SCAN": 11.84, "PBEsol": 15.25, "LDA": 16.05, "HSE06": 12.66}, {"member": "n = 2 (Al30Sc16Lu2N48)", "r²SCAN+rVV10": 13.55, "r²SCAN": 12.65, "PBEsol": 16.6, "LDA": 17.53, "HSE06": 13.62}, {"member": "n = 4 (Al28Sc16Lu4N48)", "r²SCAN+rVV10": 14.03, "r²SCAN": 13.17, "PBEsol": 17.25, "LDA": 18.19, "HSE06": 14.01}, {"member": "n = 6 (Al26Sc16Lu6N48)", "r²SCAN+rVV10": 17.33, "r²SCAN": 16.19, "PBEsol": 21.52, "LDA": 22.72, "HSE06": 17.13}, {"member": "n = 8 (Al24Sc16Lu8N48)", "r²SCAN+rVV10": 20.18, "r²SCAN": 18.76, "PBEsol": 26.17, "LDA": 28.05, "HSE06": 19.87}], "agreement": {"margin": 0.05, "all methods": {"on_each_member's_sign": {"agree": 6, "disagree": 0}, "on_each_pair's_order": {"agree": 15, "disagree": 0}}, "r²SCAN against r²SCAN+rVV10": {"on_each_member's_sign": {"agree": 6, "disagree": 0}, "on_each_pair's_order": {"agree": 15, "disagree": 0}, "mean_difference": -0.973, "mean_absolute_difference_as_percent_of_the_mean_size": 6.5, "mean_absolute_difference_in_changes_between_members_as_percent_of_their_mean_size": 8.2}, "PBEsol against r²SCAN+rVV10": {"on_each_member's_sign": {"agree": 6, "disagree": 0}, "on_each_pair's_order": {"agree": 15, "disagree": 0}, "mean_difference": 3.59, "mean_absolute_difference_as_percent_of_the_mean_size": 24.0, "mean_absolute_difference_in_changes_between_members_as_percent_of_their_mean_size": 40.8}, "LDA against r²SCAN+rVV10": {"on_each_member's_sign": {"agree": 6, "disagree": 0}, "on_each_pair's_order": {"agree": 15, "disagree": 0}, "mean_difference": 4.68, "mean_absolute_difference_as_percent_of_the_mean_size": 31.3, "mean_absolute_difference_in_changes_between_members_as_percent_of_their_mean_size": 53.0}, "HSE06 against r²SCAN+rVV10": {"on_each_member's_sign": {"agree": 6, "disagree": 0}, "on_each_pair's_order": {"agree": 15, "disagree": 0}, "mean_difference": -0.0517, "mean_absolute_difference_as_percent_of_the_mean_size": 0.8, "mean_absolute_difference_in_changes_between_members_as_percent_of_their_mean_size": 5.4}}}, {"quantity": "the wurtzite phase's thickness coupling kt², in %", "methods_and_checks": ["DFT, for one domain at 0 K, from structures that the learned potential PET-MAD proposed. Each functional has its own relaxations. Against measurements, the coupling of stress-free cells in r²SCAN+rVV10 had errors of −4 to +94% (7 values) in AlN and its alloys."], "members": [{"member": "n = 0 (Al32Sc16N48)", "r²SCAN+rVV10": 21.0, "r²SCAN": 19.3, "PBEsol": 24.0, "LDA": 26.4, "HSE06": 21.4}, {"member": "n = 1 (Al31Sc16LuN48)", "r²SCAN+rVV10": 21.8, "r²SCAN": 20.1, "PBEsol": 25.1, "LDA": 27.4, "HSE06": 22.1}, {"member": "n = 2 (Al30Sc16Lu2N48)", "r²SCAN+rVV10": 23.1, "r²SCAN": 21.2, "PBEsol": 26.8, "LDA": 29.3, "HSE06": 23.4}, {"member": "n = 4 (Al28Sc16Lu4N48)", "r²SCAN+rVV10": 23.5, "r²SCAN": 21.7, "PBEsol": 27.3, "LDA": 29.9, "HSE06": 23.7}, {"member": "n = 6 (Al26Sc16Lu6N48)", "r²SCAN+rVV10": 28.2, "r²SCAN": 26.1, "PBEsol": 32.6, "LDA": 35.2, "HSE06": 28.0}, {"member": "n = 8 (Al24Sc16Lu8N48)", "r²SCAN+rVV10": 31.8, "r²SCAN": 29.4, "PBEsol": 37.5, "LDA": 40.5, "HSE06": 31.4}], "agreement": {"margin": 0.15, "all methods": {"on_each_member's_sign": {"agree": 6, "disagree": 0}, "on_each_pair's_order": {"agree": 15, "disagree": 0}}, "r²SCAN against r²SCAN+rVV10": {"on_each_member's_sign": {"agree": 6, "disagree": 0}, "on_each_pair's_order": {"agree": 15, "disagree": 0}, "mean_difference": -1.93, "mean_absolute_difference_as_percent_of_the_mean_size": 7.8, "mean_absolute_difference_in_changes_between_members_as_percent_of_their_mean_size": 6.5}, "PBEsol against r²SCAN+rVV10": {"on_each_member's_sign": {"agree": 6, "disagree": 0}, "on_each_pair's_order": {"agree": 15, "disagree": 0}, "mean_difference": 3.98, "mean_absolute_difference_as_percent_of_the_mean_size": 16.0, "mean_absolute_difference_in_changes_between_members_as_percent_of_their_mean_size": 23.0}, "LDA against r²SCAN+rVV10": {"on_each_member's_sign": {"agree": 6, "disagree": 0}, "on_each_pair's_order": {"agree": 15, "disagree": 0}, "mean_difference": 6.55, "mean_absolute_difference_as_percent_of_the_mean_size": 26.3, "mean_absolute_difference_in_changes_between_members_as_percent_of_their_mean_size": 28.4}, "HSE06 against r²SCAN+rVV10": {"on_each_member's_sign": {"agree": 6, "disagree": 0}, "on_each_pair's_order": {"agree": 15, "disagree": 0}, "mean_difference": 0.1, "mean_absolute_difference_as_percent_of_the_mean_size": 1.2, "mean_absolute_difference_in_changes_between_members_as_percent_of_their_mean_size": 7.6}}}, {"quantity": "the wurtzite phase's C33, in GPa", "methods_and_checks": ["DFT, for one domain at 0 K, from structures that the learned potential PET-MAD proposed. Each functional has its own relaxations. Against measurements, the stiffness of stress-free cells in r²SCAN+rVV10 had errors of −16 to +14% (19 values) in AlN and its alloys."], "members": [{"member": "n = 0 (Al32Sc16N48)", "r²SCAN+rVV10": 209.0, "r²SCAN": 213.0, "PBEsol": 185.0, "LDA": 187.0, "HSE06": 208.0}, {"member": "n = 1 (Al31Sc16LuN48)", "r²SCAN+rVV10": 203.0, "r²SCAN": 207.0, "PBEsol": 179.0, "LDA": 181.0, "HSE06": 202.0}, {"member": "n = 2 (Al30Sc16Lu2N48)", "r²SCAN+rVV10": 194.0, "r²SCAN": 199.0, "PBEsol": 170.0, "LDA": 172.0, "HSE06": 194.0}, {"member": "n = 4 (Al28Sc16Lu4N48)", "r²SCAN+rVV10": 189.0, "r²SCAN": 193.0, "PBEsol": 166.0, "LDA": 167.0, "HSE06": 189.0}, {"member": "n = 6 (Al26Sc16Lu6N48)", "r²SCAN+rVV10": 172.0, "r²SCAN": 175.0, "PBEsol": 150.0, "LDA": 152.0, "HSE06": 172.0}, {"member": "n = 8 (Al24Sc16Lu8N48)", "r²SCAN+rVV10": 156.0, "r²SCAN": 160.0, "PBEsol": 133.0, "LDA": 135.0, "HSE06": 156.0}], "agreement": {"margin": 1.5, "all methods": {"on_each_member's_sign": {"agree": 6, "disagree": 0}, "on_each_pair's_order": {"agree": 15, "disagree": 0}}, "r²SCAN against r²SCAN+rVV10": {"on_each_member's_sign": {"agree": 6, "disagree": 0}, "on_each_pair's_order": {"agree": 15, "disagree": 0}, "mean_difference": 4.0, "mean_absolute_difference_as_percent_of_the_mean_size": 2.1, "mean_absolute_difference_in_changes_between_members_as_percent_of_their_mean_size": 2.8}, "PBEsol against r²SCAN+rVV10": {"on_each_member's_sign": {"agree": 6, "disagree": 0}, "on_each_pair's_order": {"agree": 15, "disagree": 0}, "mean_difference": -23.3, "mean_absolute_difference_as_percent_of_the_mean_size": 12.5, "mean_absolute_difference_in_changes_between_members_as_percent_of_their_mean_size": 3.9}, "LDA against r²SCAN+rVV10": {"on_each_member's_sign": {"agree": 6, "disagree": 0}, "on_each_pair's_order": {"agree": 15, "disagree": 0}, "mean_difference": -21.5, "mean_absolute_difference_as_percent_of_the_mean_size": 11.5, "mean_absolute_difference_in_changes_between_members_as_percent_of_their_mean_size": 3.6}, "HSE06 against r²SCAN+rVV10": {"on_each_member's_sign": {"agree": 6, "disagree": 0}, "on_each_pair's_order": {"agree": 15, "disagree": 0}, "mean_difference": -0.333, "mean_absolute_difference_as_percent_of_the_mean_size": 0.2, "mean_absolute_difference_in_changes_between_members_as_percent_of_their_mean_size": 2.2}}}]}